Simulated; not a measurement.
{"formula": "BaTe3", "space_group": "P-42_1m", "property": "orbital make-up of the electronic states", "method": {"name": "r²SCAN+rVV10, with Löwdin's projections of the states", "program": "our DFT code", "known_error": "In our tests on 61 crystals, our DFT code and VASP agreed within 0.05 eV on a centre and 1 point on a share nine times in ten, but another choice of orbitals often changes a share by 10 to 60% of itself, and typically moves a centre by 0.1 eV, or by 0.3 for an early metal's d and 0.7 for a metal's p."}, "notes": ["Our DFT code projects the states on free atoms' orbitals, made orthogonal by Löwdin's method, and our own script averages over energy, so counts and shares are approximate.", "A shell's centre is the mean energy of the middle 80% of its filled states, over all its element's atoms, and its marks are the means around their 10% and 90% points. Its count includes its share of the bonds, so a formally empty shell has one too.", "Energies are from the valence-band top, and states are counted down to −17 eV. A shell may have gaps between its marks, so its centre is a mean and needn't be a level. Weight in a distant band can pull a mark far out, and the centre too.", "The shares of the highest filled and the lowest empty state are means over any states that are degenerate with them. Those within 0.3 eV can differ, since a flatter band nearby can outweigh that state.", "The rest of the states lies in shells that aren't named, such as most elements' outer s, or in no orbital, as between the atoms. Most metals' empty p shells aren't projected on, so their neighbours' counts and shares take in part of that weight.", "The empty d shell of Ba is projected on for the shares, and not for the counts.", "The d shell of Ba is wide enough to take in part of the neighbours' states, so its weight in the filled states can be too high.", "These states are calculated without spin–orbit coupling, which would split Ba 5p and Te 5p.", "The remaining notes are on the crystal's structure and ground state.", "Without spin–orbit coupling, a narrow gap in r²SCAN+rVV10 of a compound of Sb, Te, Hg or Tl can be too wide as well as too narrow."], "values": {"filled_shells": {"Ba 5p": {"electrons_per_atom": 6.0, "centre_eV": -13.15, "lower_mark_eV": -13.4, "upper_mark_eV": -12.5}, "Te 5s": {"electrons_per_atom": 1.9, "centre_eV": -10.54, "lower_mark_eV": -12.6, "upper_mark_eV": -7.4}, "Te 5p": {"electrons_per_atom": 4.5, "centre_eV": -2.12, "lower_mark_eV": -5.0, "upper_mark_eV": -0.4}}, "shares_within_0.3_eV_of_the_valence_band_top_percent": {"Te 5p": 90, "Ba 5d": 7, "Te 5s": 1, "the rest": 2}, "shares_within_0.3_eV_of_the_conduction_band_bottom_percent": {"Te 5p": 78, "Ba 5d": 10, "Te 5s": 7, "the rest": 6}, "shares_of_the_highest_filled_state_percent": {"Te 5p": 97, "Ba 5d": 1, "the rest": 2}, "shares_of_the_lowest_empty_state_percent": {"Te 5p": 75, "Ba 5d": 12, "Te 5s": 7, "the rest": 6}}, "structure": {"cell": {"a": 7.967, "c": 4.415}, "sites": [["Ba", "2a", 0, 0, 0], ["Te", "2c", 0, 0.5, 0.1175], ["Te", "4e", 0.2001, 0.7001, 0.4961]], "relaxed_in": "r²SCAN+rVV10", "starting_structure": "a calculated one from the Materials Project"}, "ground_state": {"method": "r²SCAN+rVV10", "program": "our DFT code", "energy_above_hull_meV_per_atom": 0, "magnetic_order": "none"}, "notes_on_the_results": {"notes": ["The highest energy at which Ba 5p holds most of the states is −12.93 eV, and the next band begins 0.10 eV above that."]}, "run_times": {"this_property": ["Our DFT code, r²SCAN+rVV10 single point with density of states, 2 runs (8 atoms, 96 k-points, 637-point k-mesh for the density of states): 13 s each on 16 vCPUs (AMD EPYC).", "Of these, the runs added for the analysis of the shells used 3.5 vCPU-minutes.", "Of these, the runs added for the analysis of the band edges used 3.5 vCPU-minutes."]}}